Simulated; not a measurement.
{"formula": "MoCo5", "space_group": "P-62m", "property": "electric field gradients and quadrupole couplings", "method": {"name": "r²SCAN", "program": "dft", "known_error": "In our tests on 74 crystals, none a known magnet or with a U, 83 quadrupole couplings lay typically 10% from the measured ones, but small ones can be far off, and in four salts with nearly degenerate d orbitals Fe's Mössbauer splittings were mostly 1.6 to 3 times too large."}, "notes": ["The gradients are for atoms at rest. Vzz is the tensor's principal value of largest size. A coupling is the size of eQVzz/h, for the isotope's tabulated quadrupole moment Q (Stone, IAEA, INDC(NDS)-0833, 2021). A site's number counts its element's sites in the structure's order.", "The gradients are those of the magnetic state, whose order, uneven filling of the orbitals or slight distortion can give a site a gradient or an asymmetry that the structure's symmetry forbids. Where it makes a site's atoms differ, the largest is given. An NQR line leaves out the hyperfine field of that order, which would split it.", "The remaining notes are on the crystal's structure and ground state.", "r²SCAN puts the magnetic metals Cr, Fe and Co too low in energy beside many of their compounds, so one that has been made can seem unstable, most of all where that element is among its competing phases.", "r²SCAN can give a metal moments that are too large, or that the real one lacks, and can choose the wrong order."], "caution": "Some of these results are doubtful; see the notes after them.", "values": {"sites": {"Mo": {"Vzz_1e21_V_per_m2": 2.78, "asymmetry": 0.0, "isotope": "95Mo", "quadrupole_coupling_size_MHz": 1.48, "highest_NQR_line_MHz": 0.444}, "Co1": {"Vzz_1e21_V_per_m2": 0.01}, "Co2": {"Vzz_1e21_V_per_m2": -1.49, "asymmetry": 0.81, "Vzz_axis": "along c", "isotope": "59Co", "quadrupole_coupling_size_MHz": 15.1, "highest_NQR_line_MHz": 3.02}}}, "structure": {"cell": {"a": 4.374, "c": 4.1}, "sites": [["Mo", "1a", 0, 0, 0], ["Co", "2c", "1/3", "2/3", 0], ["Co", "3g", 0.3498, 0, 0.5]], "relaxed_in": "r²SCAN", "starting_structure": "a calculated one from the Alexandria database"}, "ground_state": {"method": "r²SCAN", "program": "dft", "energy_above_hull_meV_per_atom": 174, "magnetic_order": "ferromagnetic"}, "notes_on_the_results": {"notes": ["By Löwdin's projections, Co1's d orbitals hold 7.80 electrons, and dxy + dx²−y² − (dxz + dyz)/2 − dz² is +0.02, with z along the axis of Vzz; Co2's d orbitals hold 7.77 electrons, and dxy + dx²−y² − (dxz + dyz)/2 − dz² is −0.02, with z along the axis of Vzz. These counts move charge from anions to cations, so they compare only between sites with like neighbours, and to about 0.03 electron. A positive imbalance makes Vzz more positive, but uneven p orbitals, which aren't counted, often outweigh it.", "At Mo, a coarser mesh of k-points may change the gradient by up to a quarter, or by 0.04 × 10²¹ V/m² where it is small.", "At Co1 the asymmetry comes out as 0.00, with Vzz along c, and 59Co's coupling and highest NQR line as 0.131 and 0.028 MHz. Only Vzz is given as a value, and it shows only that the gradient is near zero, since in a metal so small a one may be mostly the k-mesh's noise.", "Where the asymmetry is near 1, Vzz's sign and axis say little."]}, "run_times": {"this_property": ["r²SCAN single point with electric field gradients, 2 runs (6 atoms, spin-polarised): 62 s (3,600 k-points) and 75 s (7,220 k-points) on 16 vCPUs.", "r²SCAN single point (6 atoms, 12×12×12 k-mesh, spin-polarised): 3.8 min on 4 vCPUs (Intel Xeon).", "Together these used 52 vCPU-minutes."]}}